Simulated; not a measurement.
{"formula": "Cs2LiInP2", "space_group": "Ibam", "property": "Bader charges", "method": {"name": "r²SCAN+rVV10, with Bader's analysis of the density", "program": "our DFT code", "known_error": "In our tests on over 100 crystals, our DFT code's and VASP's mean charges of an element differed by 0.01 e in the median, and by about 0.3 e at most, in perchlorates, where our DFT code's match a calculation with all the electrons."}, "notes": ["A Bader charge is not an oxidation state: in a salt it's usually smaller, and in an alloy it also counts how the atoms share the space.", "Our own script averages the atoms' charges, and gives any maximum of the density on a bond between two like atoms of a non-metal or metalloid to those atoms.", "The remaining notes are on the crystal's structure and ground state.", "The gap in r²SCAN+rVV10 is typically 20 to 30% too narrow, by our tests."], "caution": "The crystal's structure or ground state is in some doubt; see the notes after the results.", "values": {"mean_charges_e": {"Cs": 0.69, "Li": 0.88, "In": 0.78, "P": -1.52}, "mean_basin_volumes_Å3": {"Cs": 37.1, "Li": 4.1, "In": 19.9, "P": 37.0}}, "structure": {"cell": {"a": 6.434, "b": 16.473, "c": 6.501}, "sites": [["Cs", "8j", 0.2307, 0.1764, 0], ["Li", "4a", 0, 0, 0.25], ["In", "4b", 0.5, 0, 0.25], ["P", "8j", 0.2355, 0.4152, 0]], "relaxed_in": "r²SCAN+rVV10", "starting_structure": "a calculated one, made by putting other elements into a structure from the Materials Project or the Crystallography Open Database and relaxing it with the learned potential PET-OMat"}, "ground_state": {"method": "r²SCAN+rVV10", "program": "our DFT code", "energy_above_hull_meV_per_atom": 0, "magnetic_order": "none"}, "notes_on_the_results": {"notes": ["The remaining notes are on the crystal's structure and ground state.", "The crystal's strongest bonds, judged by their lengths, formed layers before its relaxation, and now form a three-dimensional network."]}, "run_times": {"this_property": ["Our DFT code, r²SCAN+rVV10 single point with Bader charges (12 atoms, 120 k-points): 34 s on 4 vCPUs (Intel Xeon)."]}}